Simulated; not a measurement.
{"formula": "Rh4IrPt5", "space_group": "P-1", "property": "Mössbauer parameters", "of": {"nucleus": "193Ir"}, "method": {"name": "r²SCAN", "program": "dft", "known_error": "These runs use's own PAW data, which differ from the ground state's."}, "notes": ["Spin–orbit coupling is left out, which can move the gradients at and beside Ir and Pt. In our tests it moved some heavy elements' by next to nothing, and Bi's in Bi₂Se₃ by over half."], "values": {"sites": {"Ir": {"isomer_shift_mm_per_s": 0.11, "quadrupole_splitting_mm_per_s": 0.37, "Vzz_1e21_V_per_m2": 2.29, "asymmetry": 0.57, "Vzz_axis": "towards a neighbouring Rh"}}}, "structure": {"cell": {"a": 4.745, "b": 5.482, "c": 6.124, "alpha": 77.06, "beta": 75.06, "gamma": 73.22}, "sites": [["Rh", "2i", 0.2018, 0.2965, 0.5999], ["Rh", "2i", 0.4027, 0.0965, 0.198], ["Ir", "1a", 0, 0, 0], ["Pt", "1c", 0, 0.5, 0], ["Pt", "2i", 0.2002, 0.8014, 0.6041], ["Pt", "2i", 0.3916, 0.6051, 0.2023]], "relaxed_in": "r²SCAN", "starting_structure": "a calculated one from the Alexandria database"}, "ground_state": {"method": "r²SCAN", "program": "dft", "energy_above_hull_meV_per_atom": 26, "magnetic_order": "none"}, "notes_on_the_results": {"notes": ["The parameters are for atoms at rest. Velocities are for the γ ray of 73 keV. The splitting has the sign of eQVzz, for the ground level's tabulated quadrupole moment Q of +751 mb (Stone, IAEA, INDC(NDS)-0833, 2021).", "By Löwdin's projections in the DFT code, Ir's d orbitals hold 7.83 electrons, and dxy + dx²−y² − (dxz + dyz)/2 − dz² is +0.01, with z along the axis of Vzz. These counts move charge from anions to cations, so they compare only between sites with like neighbours, and to about 0.03 electron. A positive imbalance makes Vzz more positive, but uneven p orbitals, which aren't counted, often outweigh it.", "The isomer shift is against Ir metal, from the density at the nucleus by a straight line that is fitted to the measured shifts of 7 sites. So few sites make the known error itself unsure, and five of them are complex ions, which we calculated in salts of our own choice."]}, "run_times": {"this_property": ["r²SCAN single point with electric field gradients (10 atoms, 2,652 k-points): 2.5 min on 16 vCPUs (Intel Xeon).", "r²SCAN single point with electric field gradients on a coarser k-mesh as a check (10 atoms, 1,386 k-points): 47 s on 16 vCPUs (Intel Xeon).", "r²SCAN single point (10 atoms, 616 k-points): 37 s on 16 vCPUs (AMD EPYC).", "Together these used 63 vCPU-minutes."]}}